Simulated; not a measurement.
{"film": "amorphous In–Ga oxide (In:Ga = 1:5)", "defect": "an oxygen vacancy", "method": "Plane-wave PAW DFT in VASP 6.6.1, with the potentials In_d, Ga_d_GW, Zn, O and H, at 450 eV, in a periodic amorphous cell of about 72 metal atoms, made self-consistent at the one k-point (¼, ¼, ¼). Each run begins with a rough one in PBEsol, which in a charged cell gives a BRMIX warning, as it starts from neutral atoms. Every run is a single point at a structure that r²SCAN relaxed in our DFT code, in a cell that a learned potential had quenched. A defect's structure is a minimum from a search about one site. It needn't be the lowest there, nor its charge the stable one. The cell has one defect for about 100 O, and a uniform background cancels any charge. Its O are matched to the perfect film's by the least movement, which also names any vacant site, and a distance from the defect is from the nearest of that site and its H. r²SCAN and LAK are meta-GGAs, and HSE06 is a screened hybrid. A shift is a core electron's binding energy, as XPS sees it, less its element's mean in the perfect cell. An initial-state shift has no hole, and is that of the depth of r²SCAN's 1s level, for the metals too. A shift with the hole comes from the cost in total energy of taking an electron from one atom's O 1s, In 3d, Ga 2p or Zn 2p shell and out of the cell, while the valence electrons relax, without spin, and the atoms and the other core electrons are held. That cost less the 1s level's depth is set against its mean over eight O, or two atoms of that metal, drawn at random from the perfect cell, and the difference is added to the initial-state shift. A defect's cell is aligned with the perfect one on the levels of the half of the atoms that lie furthest from the defect. The atoms described are any hydroxyl's O, the nearest metal to any H on metal and, where electrons are trapped, the nearby metal or pair of metals whose spheres gain most s electrons in r²SCAN. Beside an H, those must also match the metals that hold the electrons in our DFT code. If that leaves no O or no metal, the most changed one is added, which is that within 4 Å whose 1s level the defect moves most, up or down. In, Ga and Zn count as bonded to O within 2.65, 2.35 and 2.5 Å, and to H within 2.45, 2.2 and 2.25, and H to O within 1.3.", "film's_making": "The film is modelled by 8 cubic, periodic and stoichiometric cells of 180 atoms, with no surface and no hydrogen of their own. A learned potential cooled each from a melt, at 10 K/ps from 1,900 to 700 K, at no pressure. r²SCAN relaxed the cells to zero pressure, though a cube keeps a shear stress of about 1 GPa, and aged them: it put a vacancy (neutral, and +2) or a proton at each O, or a hydride beside each metal atom, relaxed, undid that and relaxed again, and kept any form that was over 0.04 eV lower with no O–O or metal–metal bond. A wider search can still find lower ones. A sputtered or ALD film isn't made so, and its structure may differ.", "known_errors": "An initial-state shift can have the wrong sign beside a defect: in our first 450 or so defects, r²SCAN's hole added 0.4 to 1.0 eV at a hydroxyl, and took 0.3 to 1.0 eV from a metal with trapped electrons, 0.2 ± 0.1 from a hydride's metal and 0.1 ± 0.2 from an O beside a vacancy. Beside a charged defect that was alone, with no free carriers, the shifts would be roughly 0.2 eV higher for each positive charge and lower for each negative one, which can be 100% of them, and that isn't added. The few drawn atoms leave the zero of the shifts with a hole unsure by about 0.04 eV, or 8% of a shift of 0.5 eV. In five defects' cells, a cutoff of 600 eV or four k-points moved r²SCAN's shifts by at most 0.01 eV, or 2% of their mean size. Between gases, such shifts were within about 5% of those of PySCF with all electrons, though each metal had only two or three gases. No larger cell was tried, and no second code has repeated a film.", "lab_check": "Against hydroxyls' measured O 1s shifts in eight crystalline hydroxides and oxyhydroxides, r²SCAN's were 14% (0.16 eV) off on average, mostly too small, which passes our bar of 25%. LAK's and HSE06's were 12% off. In amorphous InGaZnO₄, ZnGa₂O₄ and ZnAl₂O₄, seven separations of O 1s from a metal's line, less the same in that metal's own oxide, were 92% (0.23 eV) off in r²SCAN, which misses that bar, though the sources themselves scatter by 0.1 to 0.3 eV. The shifts of metal–metal bonds in GaSe and InSe had the right sign and were 33% too small, but are too few for a test. No shift at a vacancy or a hydride was checked.", "series": "XPS shifts: oxygen vacancies in amorphous In–Ga oxide (In:Ga = 1:5)", "cell": {"name": "cell 8, site 111", "atoms_with_no_defect": "In12 Ga60 O108", "side_Å": 12.98, "film's_density_g/cm³": 5.5}, "charge": "0", "metals_about_the_vacant_site_in_the_perfect_film": "Ga3", "atoms_within_4_Å_of_the_defect_or_described_below,_by_their_numbers_in_this_cell,_xyz_in_Å": "the vacant site: 0.00 0.00 0.00; Ga 24: -1.38 -0.29 -0.15; Ga 45: 0.29 1.59 -0.59; O 159: 1.28 0.47 1.83; O 119: 2.09 0.99 -0.98; Ga 28: 1.30 -1.42 1.97; O 131: -1.92 -0.32 -1.95; O 113: -2.50 0.83 1.00; O 115: 0.84 -2.69 0.57; O 155: -1.49 2.28 -1.09; O 75: -2.17 -1.97 0.39; O 147: -0.04 2.84 1.07; Ga 39: 2.94 0.75 0.70; O 152: -0.49 -1.41 2.73; Ga 63: 0.47 1.91 2.60; Ga 67: -2.07 2.62 0.66; O 80: 3.02 -1.11 1.14; Ga 65: -1.15 0.33 -3.49; In 4: -0.94 -3.59 -0.32; O 173: 0.67 3.45 -1.34; O 121: -1.16 1.47 3.40", "about_this_form": ["The film doesn't go back once this defect is undone, so its changes include a lasting rearrangement."], "atoms": [{"line": "O 1s of atom 155", "is": "the most changed O within 4 Å", "neighbours_(and_how_many_O_each_metal_has)": "Ga at 1.88 Å (5 O), Ga at 1.89 Å (5 O), Ga at 1.98 Å (4 O)", "from_the_defect_Å": 2.93, "in_the_perfect_film": "Ga at 1.88 Å (5 O), Ga at 1.91 Å (5 O), Ga at 1.95 Å (5 O)", "moved_from_there_Å": 0.2, "initial-state_shift_in_r²SCAN_eV": -0.89, "of_which_the_change_from_the_perfect_film_eV": -0.47, "shift_with_the_hole_eV": {"r²SCAN": -1.1, "LAK": -1.16, "HSE06": -1.16}}, {"line": "Ga 2p of atom 24", "is": "a metal with a share of the trapped electrons", "neighbours": "O at 1.89, 1.94 and 1.96 Å; nearest metal Ga at 2.55 Å", "from_the_defect_Å": 1.41, "in_the_perfect_film": "O at 1.81, 1.82, 1.84 and 1.88 Å; nearest metal Ga at 3.03 Å", "moved_from_there_Å": 0.42, "s_electrons_gained_in_r²SCAN": 0.12, "initial-state_shift_in_r²SCAN_eV": -0.34, "of_which_the_change_from_the_perfect_film_eV": -0.12, "shift_with_the_hole_eV": {"r²SCAN": -0.91, "LAK": -0.95, "HSE06": -0.97}}, {"line": "Ga 2p of atom 45", "is": "a metal with a share of the trapped electrons", "neighbours": "O at 1.94, 1.98, 2.04 and 2.10 Å; nearest metal Ga at 2.55 Å", "from_the_defect_Å": 1.72, "in_the_perfect_film": "O at 1.88, 1.91, 1.92, 1.96 and 1.99 Å; nearest metal Ga at 2.88 Å", "moved_from_there_Å": 0.22, "s_electrons_gained_in_r²SCAN": 0.1, "initial-state_shift_in_r²SCAN_eV": 0.33, "of_which_the_change_from_the_perfect_film_eV": 0.03, "shift_with_the_hole_eV": {"r²SCAN": -0.26, "LAK": -0.26, "HSE06": -0.32}}], "other_atoms_within_4_Å": {"columns": "the atom (and its neighbours), its distance from the defect in Å, its initial-state shift in r²SCAN, and the change in that from the perfect film, in eV", "rows": ["O 159 (Ga3) 2.29 -0.35 0.06", "O 119 (Ga3) 2.51 0.28 -0.11", "Ga 28 (5 O) 2.75 -0.20 0.04", "O 131 (InGa2) 2.76 -0.67 -0.27", "O 113 (Ga3) 2.82 -0.06 -0.40", "O 115 (InGa2) 2.87 0.11 0.08", "O 75 (InGa2) 2.96 -0.17 -0.14", "O 147 (Ga4) 3.03 0.77 -0.11", "Ga 39 (5 O) 3.11 -0.15 -0.06", "O 152 (Ga3) 3.11 0.10 -0.08", "Ga 63 (4 O) 3.26 0.02 0.10", "Ga 67 (5 O) 3.41 -0.25 -0.26", "O 80 (Ga3) 3.41 -0.70 0.02", "Ga 65 (4 O) 3.69 0.03 -0.12", "In 4 (6 O) 3.73 0.08 0.09", "O 173 (Ga4) 3.76 -0.18 -0.14", "O 121 (Ga3) 3.88 0.34 -0.07"]}, "initial-state_shifts_in_r²SCAN_of_the_cell's_107_O": {"mean_change_from_the_perfect_film_of_the_12_within_4_Å_eV": -0.14, "greatest_eV": {"here": 0.77, "at_the_same_sites_in_the_perfect_film": 0.89}, "number_over_+0.8_eV": {"here": 0, "at_the_same_sites_in_the_perfect_film": 1}}, "mean_seconds_for_one_hole_on_16_vCPUs,_with_the_last_two_starting_from_r²SCAN's_orbitals": {"the start in PBEsol": 275, "r²SCAN": 407, "LAK": 513, "HSE06": 2897}, "run_times": ["r²SCAN ground state, with core levels and field gradients, in VASP, 2 runs (179 to 180 atoms): 669 to 735 s each on 16 vCPUs (AMD EPYC, Intel Xeon).", "single points with a core hole in r²SCAN, then LAK, then HSE06, in VASP, 3 runs (179 atoms): 2,846 to 4,755 s each on 16 vCPUs (AMD EPYC, Intel Xeon).", "LAK ground state, with core levels and field gradients, in VASP (179 atoms): 543 s on 16 vCPUs (Intel Xeon).", "HSE06 ground state, with core levels and field gradients, in VASP (179 atoms): 3,378 s on 16 vCPUs (AMD EPYC)."]}